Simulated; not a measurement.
{"material": "amorphous SiO₂/largely crystalline HfO₂ with an oxide layer of 75% Sn and 25% Tc", "family": "dipole layers between amorphous silica and largely crystalline hafnia", "design": {"dopant": "Tc", "codopant": "Sn", "share": 75}, "added_cations_1e14_per_cm2": {"Sn": 5.44, "Tc": 1.81}, "method": "Learned potentials made this structure. NEP89 quenched the two films, and PET-MAD relaxed them, and then, with every mass set to 25 u, melted the middle of the stack at 5000 K, held it at 3200 K for 4.5 ps, cooled it to 1400 K in 9 ps and then to 100 K, and relaxed it. r²SCAN at 500 eV (PAW, Γ point, dipole correction) then relaxed it for up to 12 steps, towards 0.12 eV/Å. Atoms tagged 0 stayed where the potentials put them, and those tagged 2 moved as one body. The undoped stacks' and crystalline oxides' values were calculated beforehand in the DFT code, with the same PAW files. A threshold shift is the vacuum step of a blank, which is the same stack with a layer of HfO₂, less this stack's. In trials with Tc alone, no chain of bonds joined the silica to the hafnia in 8 of 11 cells. The shift of such a cell is that of two separate faces with the oxide between them, and not of a bonded gate stack.", "check_against_measurements": "This method missed its check: for six elements, differences between mean shifts were 0.32 V off, where 0.25 was allowed and predicting no change gives 0.44. That supports a large change's direction, and not its size. The other quantities are unchecked. No measured shift was compared for Sn. No measured shift was compared for Tc.", "limits": "There is no silicon channel, gate metal or fixed charge, and the layer was put at the interface by hand. The potentials have no explicit long-range electrostatics. PET-MAD's energies favour large dipoles more than r²SCAN's do, so it probably exaggerates differences between layers. The slab's free faces can set its gap. The melt's height is fixed by an assumed volume for each oxide, which the added thickness mostly repeats.", "note": "This is one small glass. Its step scatters from glass to glass by 0.6 to 1.2 V, depending on the layer, so only the mean of many is a prediction. A state's shares are as the DFT code divides it among the atoms, and another division would give other shares.", "zero_of_the_shifts": "The blank only adds HfO₂ to HfO₂, which should shift nothing, yet its vacuum step lies 0.26 ± 0.05 V from that of the stack with no layer, for an unknown cause. So the zero of these shifts is unsure by about that much, and those from the blank were mostly more negative than the measured ones.", "threshold_shift_of_all_cells_V": {"mean": 0.016, "standard_error": 0.079, "cells": 110, "mean_from_the_stack_with_no_layer": 0.303}, "r2SCAN": {"vacuum_step_hafnia_less_silica_eV": -2.015, "slab_gap_eV": 2.955, "highest_filled_state_shares": {"O": 0.96, "Si": 0.03, "Hf": 0.01, "Sn": 0.0, "Tc": 0.0}, "lowest_empty_state_shares": {"O": 0.54, "Si": 0.0, "Hf": 0.06, "Sn": 0.17, "Tc": 0.23}, "threshold_shift_V": 0.844, "largest_force_left_eV_per_angstrom": 0.217, "dopants": {"Sn": {"effective_coordination_number": 5.12, "oxygen_bond_angstrom": 2.035, "share_of_its_oxygens_on_Si": 0.21, "share_of_its_oxygens_on_Hf": 0.75}, "Tc": {"effective_coordination_number": 3.89, "oxygen_bond_angstrom": 1.709, "share_of_its_oxygens_on_Si": 0.0, "share_of_its_oxygens_on_Hf": 0.38}}, "Si_O_Si_bridges": 45, "oxygens_on_one_Si": 6, "O_O_bonds": 0}, "structure_from_the_learned_potentials": {"cell_angstrom": [10.5, 10.5, 30.0], "elements": "O O O O O Si Si O O O O O O O Si O O Si O O O Si Si Si Si O O Si O O O Si O Si O O O O O O O Si O O O Si O Si O O Si Si O O Si O Si O O Si Si O O O Si O Si O O Si O Si Hf Hf Hf Hf Hf O O O O Hf O O Hf O Hf Hf Hf O O O O Hf O Hf O O O O O O O O O O O O O O O Hf Hf O Hf O Hf O O O Hf O Hf O O O O Hf O Hf O Hf Hf Hf O O O O O O O O O Hf Sn O O Sn O O O O Sn Sn O Sn O O Tc O Sn O O Tc O O O O O O O", "tags": "111011110011111000011110100010110000011011011000010000010010110001100001212121212122212122111222111222212211211212212212111122111111212212212211111111111111111111111111111", "positions_angstrom": [[3.927, 3.014, 17.415], [2.151, 7.946, 10.628], [2.039, 4.814, 10.128], [6.349, 4.383, 5.782], [5.366, 9.731, 11.797], [1.656, 7.782, 12.168], [1.601, 4.914, 11.691], [4.718, 4.667, 11.078], [3.03, 7.819, 6.135], [0.044, 4.913, 8.513], [0.207, 0.338, 9.818], [8.272, 3.088, 12.246], [7.783, 8.542, 11.984], [7.252, 5.017, 10.991], [0.325, 0.79, 11.365], [4.617, 9.996, 6.303], [5.6, 1.878, 5.789], [1.66, 4.864, 8.569], [2.139, 3.711, 7.537], [2.044, 6.24, 12.483], [0.032, 7.952, 12.297], [7.638, 3.474, 10.791], [2.492, 9.06, 9.474], [7.954, 4.515, 6.047], [5.877, 5.773, 10.6], [3.749, 8.804, 8.484], [10.024, 2.492, 7.468], [2.183, 3.877, 5.916], [6.414, 2.634, 10.15], [4.959, 3.397, 7.862], [2.906, 10.354, 10.34], [9.879, 3.284, 12.385], [3.728, 3.622, 5.486], [8.817, 10.15, 6.183], [9.662, 0.844, 5.451], [1.021, 2.878, 5.321], [1.15, 9.013, 8.481], [4.376, 2.011, 12.372], [6.181, 6.281, 9.072], [2.187, 6.271, 7.974], [0.069, 2.355, 11.27], [3.959, 3.224, 11.393], [5.723, 0.973, 8.261], [9.449, 8.584, 10.019], [6.71, 8.747, 9.569], [6.803, 7.678, 8.334], [1.872, 5.429, 5.507], [10.202, 9.527, 8.965], [5.679, 7.827, 7.164], [6.919, 7.618, 14.711], [5.149, 3.364, 6.234], [10.038, 2.383, 5.84], [9.385, 9.998, 7.684], [8.171, 4.303, 7.662], [5.798, 0.552, 6.679], [3.874, 2.48, 9.929], [9.48, 3.697, 8.41], [8.848, 3.365, 5.3], [9.662, 10.378, 12.069], [4.233, 8.568, 6.969], [6.332, 8.597, 11.202], [8.869, 3.238, 9.787], [7.244, 10.468, 6.299], [8.555, 5.945, 5.53], [9.135, 7.288, 6.249], [3.895, 8.167, 19.079], [5.244, 2.327, 9.05], [8.223, 7.359, 7.608], [0.26, 7.228, 6.427], [1.817, 6.752, 6.462], [8.934, 8.699, 5.448], [9.325, 8.839, 11.641], [1.059, 1.242, 24.263], [5.343, 4.798, 20.596], [3.654, 2.992, 23.178], [0.132, 8.183, 20.586], [8.902, 6.492, 23.155], [1.422, 4.592, 18.693], [2.537, 4.741, 22.883], [6.455, 6.535, 20.862], [7.782, 4.743, 22.871], [2.83, 2.97, 19.271], [5.024, 2.996, 24.652], [7.466, 9.986, 24.689], [6.318, 1.24, 24.275], [9.222, 9.972, 20.974], [3.654, 6.494, 23.176], [7.813, 3.045, 19.171], [8.9, 9.992, 23.154], [2.211, 2.99, 24.7], [1.214, 9.96, 20.41], [1.249, 2.968, 20.679], [6.712, 4.842, 19.049], [6.319, 4.742, 24.272], [10.269, 2.992, 24.63], [1.063, 4.739, 24.265], [1.6, 0.818, 12.411], [1.331, 7.943, 18.688], [0.261, 6.199, 16.496], [5.064, 1.248, 22.693], [5.064, 8.242, 22.692], [7.468, 6.492, 24.686], [2.209, 6.492, 24.692], [3.965, 9.941, 21.011], [7.783, 8.241, 22.868], [10.311, 1.245, 22.674], [6.519, 9.985, 20.897], [9.174, 2.995, 20.971], [10.312, 8.246, 22.675], [6.442, 2.991, 20.685], [3.891, 1.143, 19.166], [6.32, 8.239, 24.27], [7.87, 6.502, 19.363], [7.467, 2.993, 24.688], [1.063, 8.243, 24.263], [3.943, 6.539, 21.074], [3.652, 9.995, 23.175], [5.023, 9.995, 24.647], [0.935, 0.928, 15.461], [2.208, 9.992, 24.696], [2.764, 9.929, 18.989], [9.175, 6.467, 21.02], [5.355, 1.167, 20.588], [9.268, 1.308, 19.047], [10.27, 6.493, 24.63], [5.023, 6.494, 24.652], [9.712, 2.923, 17.011], [5.322, 8.283, 20.597], [10.48, 2.872, 13.807], [1.831, 2.284, 14.17], [3.857, 4.862, 19.18], [0.008, 4.664, 20.53], [8.9, 2.993, 23.155], [0.111, 1.262, 20.549], [2.536, 1.244, 22.88], [10.311, 4.74, 22.677], [1.369, 1.377, 18.64], [2.538, 8.246, 22.882], [5.062, 4.747, 22.692], [1.202, 6.391, 20.739], [10.267, 9.998, 24.629], [7.782, 1.241, 22.877], [9.327, 8.095, 19.084], [7.939, 9.982, 19.357], [2.068, 9.7, 15.131], [2.538, 3.664, 12.269], [6.786, 1.127, 19.04], [0.525, 4.368, 16.862], [6.783, 8.307, 19.059], [5.633, 7.133, 11.44], [3.255, 0.571, 14.279], [2.587, 9.822, 17.057], [2.704, 6.5, 19.382], [10.429, 1.091, 17.199], [1.865, 3.586, 15.644], [3.606, 0.107, 12.217], [6.857, 3.041, 17.215], [0.54, 8.545, 15.41], [5.337, 2.512, 16.499], [7.858, 5.056, 15.044], [10.274, 7.994, 17.154], [5.167, 3.115, 14.944], [2.489, 8.819, 13.151], [7.134, 6.37, 15.813], [3.941, 2.999, 20.986], [9.414, 9.885, 17.369], [0.014, 4.74, 11.972], [5.359, 0.837, 16.425], [8.236, 6.947, 17.169], [9.203, 4.771, 19.019], [5.636, 5.904, 16.45]]}, "structure_after_r2SCAN": {"cell_angstrom": [10.5, 10.5, 30.0], "elements": "O O O O O Si Si O O O O O O O Si O O Si O O O Si Si Si Si O O Si O O O Si O Si O O O O O O O Si O O O Si O Si O O Si Si O O Si O Si O O Si Si O O O Si O Si O O Si O Si Hf Hf Hf Hf Hf O O O O Hf O O Hf O Hf Hf Hf O O O O Hf O Hf O O O O O O O O O O O O O O O Hf Hf O Hf O Hf O O O Hf O Hf O O O O Hf O Hf O Hf Hf Hf O O O O O O O O O Hf Sn O O Sn O O O O Sn Sn O Sn O O Tc O Sn O O Tc O O O O O O O", "tags": "111011110011111000011110100010110000011011011000010000010010110001100001212121212122212122111222111222212211211212212212111122111111212212212211111111111111111111111111111", "positions_angstrom": [[4.666, 2.199, 16.907], [2.176, 7.866, 10.524], [2.024, 4.761, 10.128], [6.349, 4.383, 5.782], [5.563, 9.767, 11.723], [1.766, 7.714, 12.076], [1.596, 4.866, 11.693], [4.747, 4.672, 11.066], [3.03, 7.819, 6.135], [0.044, 4.913, 8.513], [0.212, 0.336, 9.807], [8.378, 2.986, 12.275], [7.89, 8.471, 11.991], [7.288, 4.962, 11.054], [0.383, 0.747, 11.355], [4.617, 9.996, 6.303], [5.6, 1.878, 5.789], [1.66, 4.864, 8.569], [2.139, 3.711, 7.537], [2.107, 6.186, 12.437], [0.167, 7.967, 12.29], [7.721, 3.424, 10.843], [2.488, 9.03, 9.433], [7.954, 4.515, 6.047], [5.944, 5.752, 10.613], [3.749, 8.804, 8.484], [10.024, 2.492, 7.468], [2.183, 3.877, 5.916], [6.466, 2.619, 10.171], [4.959, 3.397, 7.862], [2.951, 10.331, 10.259], [9.989, 3.182, 12.499], [3.728, 3.622, 5.486], [8.817, 10.15, 6.183], [9.662, 0.844, 5.451], [1.021, 2.878, 5.321], [1.15, 9.013, 8.481], [4.27, 2.032, 12.41], [6.228, 6.268, 9.089], [2.187, 6.271, 7.974], [0.162, 2.318, 11.306], [3.974, 3.25, 11.367], [5.723, 0.973, 8.261], [9.509, 8.555, 10.029], [6.785, 8.743, 9.558], [6.803, 7.678, 8.334], [1.872, 5.429, 5.507], [10.202, 9.527, 8.965], [5.679, 7.827, 7.164], [7.666, 7.084, 14.507], [5.149, 3.364, 6.234], [10.038, 2.383, 5.84], [9.385, 9.998, 7.684], [8.171, 4.303, 7.662], [5.798, 0.552, 6.679], [3.933, 2.45, 9.941], [9.48, 3.697, 8.41], [8.848, 3.365, 5.3], [9.718, 10.352, 12.076], [4.233, 8.568, 6.969], [6.464, 8.561, 11.183], [8.926, 3.219, 9.804], [7.244, 10.468, 6.299], [8.555, 5.945, 5.53], [9.135, 7.288, 6.249], [4.827, 7.401, 18.682], [5.3, 2.338, 9.048], [8.223, 7.359, 7.608], [0.26, 7.228, 6.427], [1.817, 6.752, 6.462], [8.934, 8.699, 5.448], [9.423, 8.81, 11.65], [2.036, 0.474, 23.895], [6.31, 3.996, 20.22], [4.63, 2.224, 22.81], [1.091, 7.455, 20.232], [9.879, 5.724, 22.787], [2.37, 3.95, 18.436], [3.514, 3.973, 22.514], [7.388, 5.762, 20.503], [8.759, 3.975, 22.502], [3.746, 2.238, 18.857], [6.001, 2.228, 24.283], [8.443, 9.218, 24.32], [7.295, 0.472, 23.906], [10.173, 9.162, 20.639], [4.631, 5.726, 22.807], [8.712, 2.205, 18.724], [9.877, 9.224, 22.786], [3.188, 2.222, 24.331], [2.149, 9.257, 20.012], [2.228, 2.25, 20.363], [7.754, 4.053, 18.731], [7.296, 3.974, 23.903], [11.246, 2.224, 24.262], [2.04, 3.971, 23.897], [1.717, 0.66, 12.318], [2.28, 7.217, 18.356], [1.087, 5.548, 16.167], [6.041, 0.48, 22.325], [6.041, 7.474, 22.323], [8.444, 5.724, 24.318], [3.186, 5.724, 24.324], [4.897, 9.16, 20.633], [8.76, 7.473, 22.499], [11.288, 0.477, 22.305], [7.44, 9.231, 20.541], [10.142, 2.311, 20.57], [11.288, 7.478, 22.307], [7.381, 2.184, 20.309], [4.767, 0.389, 18.795], [7.297, 7.471, 23.902], [8.81, 5.759, 19.024], [8.444, 2.225, 24.32], [2.04, 7.475, 23.894], [4.888, 5.764, 20.687], [4.629, 9.227, 22.806], [6.0, 9.227, 24.278], [1.338, 0.404, 15.123], [3.185, 9.224, 24.327], [3.685, 9.14, 18.63], [10.133, 5.706, 20.669], [6.267, 0.41, 20.198], [10.135, 0.503, 18.822], [11.247, 5.725, 24.261], [6.0, 5.726, 24.283], [10.257, 2.215, 16.951], [6.257, 7.51, 20.224], [10.768, 2.688, 13.82], [2.193, 2.025, 13.934], [4.848, 4.088, 18.775], [1.002, 3.956, 20.209], [9.877, 2.225, 22.787], [1.073, 0.572, 20.213], [3.512, 0.476, 22.512], [11.288, 3.972, 22.309], [2.16, 0.798, 18.284], [3.515, 7.478, 22.514], [6.038, 3.979, 22.324], [2.182, 5.691, 20.433], [11.244, 9.23, 24.26], [8.759, 0.473, 22.508], [10.267, 7.331, 18.738], [8.871, 9.207, 19.026], [2.642, 9.344, 14.868], [2.57, 3.649, 12.25], [7.686, 0.34, 18.634], [1.022, 3.778, 16.852], [7.708, 7.536, 18.721], [5.721, 7.125, 11.447], [3.675, 0.348, 14.078], [3.323, 9.258, 16.723], [3.642, 5.714, 19.004], [11.144, 0.439, 16.948], [2.327, 2.956, 15.627], [3.778, 0.023, 12.04], [7.547, 2.292, 16.9], [1.332, 7.936, 15.117], [6.123, 1.751, 16.026], [8.619, 4.495, 14.605], [11.145, 7.326, 16.832], [6.116, 2.466, 14.516], [2.799, 8.692, 12.899], [7.903, 5.744, 15.489], [4.894, 2.237, 20.593], [10.2, 9.177, 17.106], [0.042, 4.673, 12.074], [6.224, 0.083, 15.85], [9.041, 6.183, 16.845], [10.287, 4.182, 18.576], [6.428, 5.234, 16.14]]}, "run_times": ["melt and quench of 2 cells with the learned potential PET-MAD, 64 runs (171 atoms): 4,347 to 7,940 s each on 4 vCPUs (AMD EPYC).", "r²SCAN relaxation, 126 runs (171 atoms): 133 to 1,594 s each on 16 vCPUs (AMD EPYC, Intel Xeon).", "HSE06 single point, 4 runs (171 atoms): 742 to 1,314 s each on 16 vCPUs (AMD EPYC)."]}